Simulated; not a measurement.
{"formula": "Hf4Zn2In5", "space_group": "P2/m", "property": "plasma frequency and Fermi velocity", "method": {"name": "r²SCAN", "program": "The DFT code and BoltzTraP2 26.3.1", "known_error": "In our tests on 28 metals, its plasma frequencies missed the measured ones by 13% in the median and were mostly too high, most of all in the magnets Fe and FeSn, at 1.7 and 2.6 times the measured."}, "notes": ["BoltzTraP2 interpolated the bands from 5408 irreducible k-points. The sums over the Fermi surface are at 300 K, without spin–orbit coupling. The plasma frequency is Drude's, unscreened. All electrons are taken to have one mean free path λ, which isn't calculated. Correlations that make electrons heavier are left out."], "values": {"plasma_frequency_eV": 2.46, "rms_fermi_velocity_1e5_m_per_s": 4.24, "resistivity_times_mean_free_path_1e-16_ohm_m2": 37.1, "lowest_plasma_frequency_eV": 1.79, "highest_plasma_frequency_eV": 3.05, "resistivity_times_mean_free_path_along_best_axis_1e-16_ohm_m2": 25.5, "resistivity_times_mean_free_path_along_worst_axis_1e-16_ohm_m2": 64.6}, "structure": {"cell": {"a": 7.466, "b": 3.161, "c": 9.523, "beta": 94.89}, "sites": [["Hf", "2m", 0.2476, 0, 0.5573], ["Hf", "2m", 0.3313, 0, 0.1264], ["Zn", "2n", 0.4361, 0.5, 0.3704], ["In", "1b", 0, 0.5, 0], ["In", "2n", 0.0608, 0.5, 0.3117], ["In", "2n", 0.3214, 0.5, 0.8404]], "relaxed_in": "r²SCAN", "starting_structure": "a calculated one from the Alexandria database"}, "ground_state": {"method": "r²SCAN", "program": "dft", "energy_above_hull_meV_per_atom": 12, "magnetic_order": "none"}, "notes_on_the_results": {"notes": ["The plasma frequency is 3.05 eV along b, 2.36 at 5° from the normal to the bc plane and 1.79 at 5° from c, with a root mean square of 2.46. On their own k-mesh, these sums have 0.26 states per eV and atom at the Fermi level.", "The resistivity times λ is 25.5 × 10⁻¹⁶ Ω m² along b, 38.2 at 6° from the normal to the bc plane and 64.6 at 6° from c, with a harmonic mean of 37.1."]}, "run_times": {"this_property": ["r²SCAN single point with band energies, 11 runs (11 atoms, 192 k-points): from 12 s (bands at 320 k-points) to 78 s (bands at 1,803 k-points) on 16 vCPUs, summing to 6.7 min.", "BoltzTraP2, band interpolation and Boltzmann transport, 4 runs (11 atoms, 7 bands): from 4 s (95 irreducible k-points) to 16 s (1,900 irreducible k-points) on 4 vCPUs (AMD EPYC), summing to 29 s.", "BoltzTraP2, band interpolation and Boltzmann transport (11 atoms, 7 bands, 5,408 irreducible k-points): 65 s on 32 vCPUs (Intel Xeon).", "Together these used 2.4 vCPU-hours."]}}